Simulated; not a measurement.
{"formula": "AsSeI", "space_group": "P2_1/c", "property": "an insulator's gap by self-consistent GW, with excitons in the screening", "method": {"name": "QSGW with the vertex, starting from the crystal as relaxed in r²SCAN+rVV10", "program": "VASP 6.6.1; our DFT code", "as_run": ["QSGW with the vertex, by VASP on top of our DFT code's G₀W₀, on the structure that r²SCAN+rVV10 relaxed in our DFT code, without spin–orbit coupling or phonons. Starting from HSE06, the levels and orbitals are iterated in both G and the screening, first plainly and then with the attraction between electrons and holes in the screening."], "by_quantity": ["band gap, least direct gap: QSGW with the vertex"], "in_general": "Quasiparticle self-consistent GW, with a vertex that adds the attraction between electrons and holes to its screening, and so removes most of plain QSGW's excess. A like method missed measured gaps by 0.3 eV on average over 101 crystals (Großmann and colleagues, 2025). Spin–orbit coupling and phonons, which both narrow gaps, are left out. Our DFT code calculates the first step and VASP the further cycles. Our own scripts extrapolate the first step in plane waves and k-points, add the cycles' change, corrected for their coarse mesh, and interpolate onto denser bands.", "caveats": ["The vertex's step is from 4 k-points, with 36 filled bands and 69 empty ones. The numerical error is about ±0.17 eV, its largest part from the vertex's bands and cycles."]}, "notes": ["QSGW with the vertex, by VASP on top of our DFT code's G₀W₀, on the structure that r²SCAN+rVV10 relaxed in our DFT code, without spin–orbit coupling or phonons. Starting from HSE06, the levels and orbitals are iterated in both G and the screening, first plainly and then with the attraction between electrons and holes in the screening.", "The attraction between electrons and holes makes the electrons screen more strongly, and that is what narrows the gap."], "values": {"band_gap_by_QSGW_with_the_vertex_in_eV": 2.33, "least_direct_gap_by_QSGW_with_the_vertex_in_eV": 2.4}, "structure": {"cell": {"a": 8.903, "b": 4.097, "c": 13.001, "beta": 130.51}, "sites": [["As", "4e", 0.2207, 0.1269, 0.3616], ["Se", "4e", 0.0882, 0.5458, 0.1853], ["I", "4e", 0.3587, -0.0036, 0.0808]], "relaxed_in": "r²SCAN+rVV10", "starting_structure": "a measured one from the Crystallography Open Database"}, "notes_on_the_results": {"notes": ["Band gap by QSGW with the vertex: 2.33 eV, indirect, from Γ to the zone-boundary point k = (0.5, 0, 0). The least direct gap is 2.40 eV, at the zone-boundary point k = (0.5, 0, 0). Here k is in the reciprocal axes of the conventional cell.", "Between the two edge states HSE06 gives a gap of 2.06 eV, one step of GW from it gives 2.40, QSGW gives 2.56 and QSGW with the vertex gives 2.33.", "Spin–orbit coupling narrows r²SCAN's gap by 0.05 eV, which isn't included."], "on_the_method": {"uncertainty_of_the_calculation": {"band gap": "0.17 eV"}}}, "run_times": {"this_calculation": ["Our DFT code, G₀W₀@HSE06 quasiparticle energies with their ground state, 2 runs (12 atoms, 915 bands, 100 eV screening cutoff): 7.3 min (8 k-points) and 21 min (20 k-points) on 16 vCPUs.", "Our DFT code, G₀W₀@r²SCAN quasiparticle energies with their ground state, 3 runs (12 atoms, 2 k-points): from 1.7 min (915 bands, 100 eV screening cutoff) to 39 min (1,831 bands, 165 eV screening cutoff) on 4 vCPUs (Intel Xeon), summing to 44 min.", "Our DFT code, G₀W₀@r²SCAN quasiparticle energies with their ground state (12 atoms, 2 k-points, 3,528 bands, 260 eV screening cutoff): 29 min on 16 vCPUs (Intel Xeon).", "Our DFT code, r²SCAN+rVV10 single point with band energies, 2 runs (12 atoms, 30 k-points): 20 s (bands at 3 k-points) and 24 s (bands at 7 k-points) on 4 vCPUs (Intel Xeon).", "Our DFT code, r²SCAN single point, 2 runs (12 atoms): 16 s (30 k-points) and 32 s (108 k-points) on 4 vCPUs (Intel Xeon).", "Our DFT code, r²SCAN single point with band energies (12 atoms, 30 k-points, bands at 85 k-points): 11 s on 16 vCPUs (AMD EPYC).", "Our DFT code, r²SCAN single point with band energies, 2 runs (12 atoms, 30 k-points): 16 s (bands at 22 k-points) and 18 s (bands at 2 k-points) on 4 vCPUs.", "Our DFT code, r²SCAN+SOC single point with band energies (12 atoms, 30 k-points, with a search for the band edges over many further k-points): 9.8 min on 16 vCPUs (AMD EPYC)."]}}